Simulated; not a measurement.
{"formula": "Ag3Cu2F7", "space_group": "I4/mmm", "property": "magnetic ordering temperature, exchange couplings and magnons", "method": {"name": "r²SCAN+U (U = 3 eV on Cu) fit to collinear orders' energies, with a classical Monte Carlo", "program": "The DFT code and UppASD 6.0.2", "known_error": "Our tests had too few crystals with such spins to give its error."}, "notes": ["The couplings are from the energies of collinear orders, with the relaxed crystal held. 13 runs were made, in cells of up to 24 atoms. The k-meshes have 32 to 64 points.", "The Curie–Weiss temperature is much rougher than an ordering temperature, and can have the wrong sign where couplings compete.", "With the same couplings, quantum spins S would have mean-field and Curie–Weiss temperatures (S + 1)/S times as large as these classical ones.", "With a U the couplings and magnons may still be too strong. Classical spins order too low, which can hide that in the temperature.", "The remaining notes are on the crystal's structure and ground state.", "In our tests on five chlorides and bromides, the gap in r²SCAN with a U was up to 1.5 eV too narrow. We have tested no fluoride, whose gap may be several eV too narrow.", "r²SCAN+U can choose the wrong magnetic order, or give one to a crystal that really has none.", "Where Cu is beyond divalent, the gap and the moments can be false: r²SCAN with a U gave both to LaCuO₃, whose films are paramagnetic metals (Wang et al., arXiv:2504.07369, 2025)."], "caution": "Some of these results are doubtful; see the notes after them.", "structure": {"cell": {"a": 4.102, "c": 18.81}, "sites": [["Ag", "2a", 0, 0, 0], ["Ag", "4e", 0, 0, 0.1792], ["Cu", "4e", 0, 0, 0.3993], ["F", "2b", 0, 0, 0.5], ["F", "4e", 0, 0, 0.2998], ["F", "8g", 0, 0.5, 0.0959]], "relaxed_in": "r²SCAN+U (U = 3 eV on Cu)", "starting_structure": "a calculated one from the Alexandria database"}, "values": {"neel_temperature_K": null}, "ground_state": {"method": "r²SCAN+U", "program": "dft", "energy_above_hull_meV_per_atom": 51, "magnetic_order": "antiferromagnetic"}, "notes_on_the_results": {"notes": ["Without a U, this fit gave KCuF₃ five times its measured temperature, so with spins on Cu none of the figures below is given as a value.", "They are fitted to E = −Σ J e·e over pairs of unit vectors, so a positive J favours parallel spins. There are 6 couplings, out to 6.9 Å, which take in those of longer bonds. Of the couplings, 2 are too small to tell from none, and taken as none. The fit misses the energies by 0.09 meV per spin, where those energies span 28 meV per spin. The spins are Cu 1.0 μB, by the orders' net moments.", "The chief couplings in meV, each with the first atom's number of such neighbours and how their spins lie: Cu–Cu −23.2 (1 at 3.79 Å, opposed), −1.2 (4 at 4.10 Å, opposed), −0.16 (4 at 5.58 Å, parallel), −0.31 (4 at 5.80 Å, parallel).", "All of one atom's couplings add up to: Cu +26.0 meV. In such a sum each counts as positive where it favours this order. In the model, parallel spins lie 28 meV per spin above this order, with the structure held.", "In the model this order is stable against every small turn, so no spiral, canting or other order lies lower.", "In a classical Monte Carlo (UppASD) it orders at 6.8 K, against 101 K in mean field. In one direction its order has next to no stiffness, since its layers or chains are hardly coupled or since couplings cancel, and a lone layer or chain of such spins never quite orders. So the Monte Carlo's figure is only an estimate: the temperature at which the order spreads across the finite sample that was simulated, or across one of its layers. Whether and where the real crystal orders would depend on its anisotropy and on quantum fluctuations, which are left out. The Curie–Weiss temperature is −115 K for these classical spins.", "Magnons, by UppASD's linear spin-wave theory without anisotropy: their band is 38 meV wide, and long waves travel at 5.8 km/s in the fastest direction. The long waves' speed in the slowest direction couldn't be settled."]}, "run_times": {"this_property": ["r²SCAN+U single point, 9 runs (spin-polarised): from 12 s (12 atoms, 64 k-points) to 38 s (24 atoms, 32 k-points) on 4 vCPUs (AMD EPYC), summing to 3.8 min.", "r²SCAN+U single point, 4 runs (24 atoms, 36 k-points, spin-polarised): 11 to 15 s each on 16 vCPUs (AMD EPYC), summing to 49 s.", "UppASD, classical Heisenberg Monte Carlo temperature scan with the model's ground state and spin waves (4 spins and 26 couplings per cell, supercells of some thousands of spins): 25 s on 16 vCPUs (Intel Xeon).", "Together these used 35 vCPU-minutes."]}}